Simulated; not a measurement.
{"formula": "Ba2CaOsN4", "space_group": "Pmmn", "property": "Bader charges", "method": {"name": "r²SCAN, with Bader's analysis of the density", "program": "our DFT code", "known_error": "In our tests on over 100 crystals, our DFT code's and VASP's mean charges of an element differed by 0.01 e in the median, and by about 0.3 e at most, in perchlorates, where our DFT code's match a calculation with all the electrons."}, "notes": ["Sites are numbered by element in the order of the structure's list, and are given only where an element's atoms differ by 0.05 e or more.", "A Bader charge is not an oxidation state: in a salt it's usually smaller, and in an alloy it also counts how the atoms share the space.", "Our own script averages the atoms' charges, and gives any maximum of the density on a bond between two like atoms of a non-metal or metalloid to those atoms.", "The values leave out spin–orbit coupling."], "caution": "The crystal's structure or ground state is in some doubt; see the notes after the results.", "structure": {"origin_choice": 2, "cell": {"a": 6.028, "b": 7.776, "c": 6.492}, "sites": [["Ba", "4e", 0.25, 0.0117, 0.2234], ["Ca", "2a", 0.25, 0.25, 0.7676], ["Os", "2b", 0.25, 0.75, 0.7853], ["N", "4e", 0.25, 0.5501, 0.6501], ["N", "4f", 0.5297, 0.25, 0.9976]], "relaxed_in": "r²SCAN", "starting_structure": "a calculated one from the Alexandria database"}, "values": {"mean_charges_e": {"Ba": 1.35, "Ca": 1.44, "Os": 1.59, "N": -1.43}, "charges_of_unlike_sites_e": {"N1": -1.38, "N2": -1.49}, "mean_basin_volumes_Å3": {"Ba": 26.0, "Ca": 14.4, "Os": 16.3, "N": 17.3}}, "ground_state": {"method": "r²SCAN", "program": "our DFT code", "energy_above_hull_meV_per_atom": 49, "magnetic_order": "none"}, "notes_on_the_results": {"notes": ["The remaining notes are on the crystal's structure and ground state.", "In r²SCAN, a gap as narrow as this crystal's is often half the real one, or less."]}, "run_times": {"this_property": ["Our DFT code, r²SCAN single point with Bader charges (16 atoms, 144 k-points): 40 s on 4 vCPUs (Intel Xeon)."]}}